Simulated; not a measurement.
{"formula": "Mg4Ta2O9", "space_group": "P-3c1", "property": "point defect", "of": {"defect": "interstitial H"}, "method": {"name": "r²SCAN supercell at one k-point, searched from several starting structures in PBEsol, corrected for its size, and set against HSE06's band edges, with the energies of the states that are stable or nearly so from a larger supercell of 270 atoms", "program": "VASP 6.6.1, with our DFT code for the band edges and the permittivity, and pydefect 0.10.1 for the correction", "known_error": "Hydrogen's levels were 0.07 eV from measured ones on average in eight semiconductors, though in wide gaps it came out deep where a shallow state is also seen; formation energies were 0.5 eV off for Schottky and Frenkel pairs, nearly all in halides, and a like calculation of neutral oxygen vacancies was 0.8 eV off; those tests had no larger supercell."}, "notes": ["Charges from +1 to −1 were calculated, in a supercell of 120 atoms whose images lie 10.3 Å apart. There, at one mean-value k-point, away from Γ, VASP relaxed 17 defect structures with PBEsol, and then, with r²SCAN, the best at each charge that the defect held. A relaxation stops, often at its first step in the second functional, once it is predicted to gain under 4 meV more in the first or 8 meV in the second, and that gain is counted. One that runs out of steps may have up to 50 meV left. The size correction (after Kumagai and Oba) uses a static permittivity of 11.4 to 12.9 by axis.", "Only its likeliest places were calculated, so a lower one may have been missed. Only the nearest neighbours are listed, so longer bonds may be left out. In such a compound of Ta, HSE06's gap may be too wide as well as too narrow, and the levels' depths err with it. The edges' error also passes into the formation energies of charged states, and of those with a shallow or localised carrier.", "The remaining notes are on the crystal's structure and ground state.", "In a wide-gap oxide of Ti, V, Nb, Ta, Mo or W, the gap in r²SCAN is typically 0 to 15% below the measured edge of absorption, by our tests."], "values": {"host_band_gap_eV": 5.95, "stable_charges": [1, -1], "transition_levels": [{"charges": "+1/-1", "above_valence_band_eV": 3.99, "below_conduction_band_eV": 1.96}], "formation_energy_with_fermi_level_at_valence_band_top_eV": {"+1": -2.03, "-1": 5.96}, "formation_energy_with_fermi_level_in_mid_gap_eV": 0.94, "growth_for_these_energies": {"favours_the_defect": "most", "chemical_potentials_from_elements_at_0_K_eV": {"H": -0.71}, "in_equilibrium_with": ["H₂ gas at 1000 K and 1 bar"]}}, "structure": {"cell": {"a": 5.156, "c": 14.03}, "sites": [["Mg", "4d", "1/3", "2/3", 0.0162], ["Mg", "4d", "1/3", "2/3", 0.3094], ["Ta", "4c", 0, 0, 0.1426], ["O", "6f", 0.2885, 0, 0.25], ["O", "12g", 0.0287, 0.3467, 0.9153]], "relaxed_in": "r²SCAN", "starting_structure": "a measured one from the Crystallography Open Database"}, "ground_state": {"method": "r²SCAN", "program": "our DFT code", "energy_above_hull_meV_per_atom": 0, "magnetic_order": "none"}, "notes_on_the_results": {"notes": ["Aligned by the mean electrostatic potential, HSE06's valence-band top lies 0.79 eV below r²SCAN's, and its conduction-band bottom 0.33 eV above r²SCAN's, whose gap is 4.83 eV with the supercell's settings. These values leave out spin–orbit coupling, which narrows the ground state's gap by 0.06 eV. Unless it is said below, a deep level stays put while those edges move, so its depth changes by that edge's shift.", "With r²SCAN, VASP also relaxed the states that are stable or nearly so in a larger supercell, of 270 atoms whose images lie 15.5 Å apart, and corrected them likewise. That changed their energies by −0.01 eV at +1, 0.00 eV at 0 and −0.01 eV at −1. The results include those changes, while the structures and any other state's energy are the first cell's. Counting from the valence-band top, the first cell alone gave (+1/−1) at 3.99 eV.", "The level (+1/−1) takes more than one electron at once (negative U), and there the charge 0 lies 1.10 eV higher.", "At a charge of +1, it has 1 O at 1.01 Å. At a charge of −1, it has 2 Ta at 1.84 Å and 6 O at 2.22 Å.", "With the Fermi level at the valence-band top, the formation energy is 3.06 eV at a charge of 0. By these runs that charge is never stable.", "H₂ is taken as no richer than at 1000 K and 1 bar, and all else is at 0 K. Steam and hydrogen's other gaseous compounds are counted only as solids at 0 K, so in a crystal that hydrogen reduces easily the true formation energy is higher. With the Fermi level less than 2.03 eV above the valence-band top its energy is below zero, so it would form until it had pushed the Fermi level back."]}, "run_times": {"this_property": ["Our DFT code, HSE06 single point with band energies (30 atoms, 36 k-points, bands at 3 k-points): 1.7 min on 16 vCPUs (AMD EPYC).", "Our DFT code, r²SCAN single point with band energies (30 atoms, 72 k-points, bands at 4 k-points): 19 s on 4 vCPUs (Intel Xeon 6975P-C).", "Our DFT code, r²SCAN DFPT Γ-point phonons, permittivity and Born charges with their ground state (30 atoms, 36 k-points, further k-points of its own for the field's response): 61 s on 16 vCPUs (AMD EPYC).", "pydefect, finite-size charge corrections, 19 runs: 2 to 4 s each on 4 vCPUs (AMD EPYC), summing to 57 s.", "Its runs, timed or not, include those on the perfect crystal, and any on an element, but not those behind its hull of competing phases."]}}